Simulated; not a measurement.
{"formula": "Ni(NH3)2Br2", "space_group": "C2/m", "property": "Bader charges", "method": {"name": "r²SCAN+U+rVV10 (U = 2.4 eV on Ni), with Bader's analysis of the density", "program": "our DFT code", "known_error": "In our tests on over 100 crystals, our DFT code's and VASP's mean charges of an element differed by 0.01 e in the median, and by about 0.3 e at most, in perchlorates, where our DFT code's match a calculation with all the electrons."}, "notes": ["A Bader charge is not an oxidation state: in a salt it's usually smaller, and in an alloy it also counts how the atoms share the space.", "Our own script averages the atoms' charges, and gives any maximum of the density on a bond between two like atoms of a non-metal or metalloid to those atoms.", "The remaining notes are on the crystal's structure and ground state.", "In our tests on oxides of divalent Mn or Ni, the gap in r²SCAN with a U was mostly too narrow, by up to 1.8 eV.", "r²SCAN+U+rVV10 can choose the wrong magnetic order, or give one to a crystal that really has none."], "caution": "The crystal's structure or ground state is in some doubt; see the notes after the results.", "values": {"mean_charges_e": {"Ni": 1.12, "N": -1.16, "H": 0.41, "Br": -0.65}, "mean_basin_volumes_Å3": {"Ni": 10.7, "N": 14.4, "H": 3.6, "Br": 33.7}}, "structure": {"cell": {"a": 8.286, "b": 8.116, "c": 3.833, "beta": 91.07}, "sites": [["Ni", "2a", 0, 0, 0], ["N", "4i", 0.2452, 0, 0.0048], ["H", "4i", 0.2922, 0, 0.7617], ["H", "8j", 0.207, 0.3995, 0.8709], ["Br", "4h", 0, 0.2238, 0.5]], "relaxed_in": "r²SCAN+U+rVV10 (U = 2.4 eV on Ni)", "starting_structure": "a calculated one from the Alexandria database"}, "ground_state": {"method": "r²SCAN+U+rVV10", "program": "our DFT code", "energy_above_hull_meV_per_atom": 0, "magnetic_order": "antiferromagnetic"}, "notes_on_the_results": {"notes": ["The remaining notes are on the crystal's structure and ground state.", "The lowest calculated mixture of competing phases rests on the fitted energy of Ni, with which that metal's compounds are usually off by 0.1 eV for each of its atoms, and seldom by over 0.3. Alloys and other metal-rich compounds of Ni are left out in r²SCAN+U+rVV10, and one of them might lower the mixture."]}, "run_times": {"this_property": ["Our DFT code, r²SCAN+U+rVV10 single point with Bader charges (22 atoms, 160 k-points, spin-polarised): 13 s on 16 vCPUs (AMD EPYC)."]}}